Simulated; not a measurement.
{"formula": "ThRh3", "space_group": "Pm-3m", "property": "relaxed structure and ground state", "method": {"name": "vdW-DF2", "program": "VASP 6.6.1", "in_general": "The crystal is relaxed with density functional theory in VASP, a plane-wave PAW code, using vdW-DF2, a nonlocal van der Waals functional, with spin. DFT starts from a learned potential's guess (PET-MAD or PET-OMat) where that lies near the starting structure, and from the starting structure too where the guess goes far. A few collinear magnetic orders are tried wherever a moment survives, and the relaxation keeps the starting symmetry unless such an order lowers it. All this is at 0 K, for perfectly ordered crystals, without zero-point energy, spin–orbit coupling or a Hubbard U. VASP gives the energies, forces and stresses, and our own optimiser moves the atoms and the cell, with the stress corrected for the finite cutoff."}, "notes": ["Thorium has no stable isotope, so this crystal is radioactive."], "structure": {"cell": {"a": 4.269}, "sites": [["Th", "1a", 0, 0, 0], ["Rh", "3c", 0, 0.5, 0.5]], "relaxed_in": "vdW-DF2", "starting_structure": "a measured one from the Crystallography Open Database", "before_relaxation": {"space_group": "Pm-3m", "cell": {"a": 4.146}, "sites": [["Th", "1a", 0, 0, 0], ["Rh", "3c", 0, 0.5, 0.5]]}}, "values": {"volume_Å3_per_atom": 19.46, "density_g_per_cm3": 11.54, "formation_energy_eV_per_atom": -0.772, "band_gap_eV": 0.0, "magnetic_order": "none"}, "measured": ["Measured at an unlisted temperature: a = 4.146 Å (Murabayashi and Kleykamp, Journal of the Less-Common Metals 39, 235, 1975; COD 1522560). The relaxed volume is 9.2% larger."], "notes_on_the_results": {"notes": ["Relaxed ThRh₃: space group Pm-3m, 4 atoms in the primitive cell, 19.46 Å³ per atom, 11.54 g/cm³", "Neighbours: Th has 12 Rh at 3.02 Å [cuboctahedron]. Rh has 4 Th at 3.02 Å and 8 Rh at 3.02 Å [cuboctahedron].", "Formation energy: −0.772 eV per atom, from fcc Th (space group Fm-3m) and fcc Rh (space group Fm-3m).", "Magnetism: no moments. No lower state came from starting with parallel or opposed spins.", "Band gap (vdW-DF2): none, so it is a metal. The density of states at the Fermi level, averaged over about 0.1 eV, is 1.05 per eV per atom."]}, "run_times": {"this_calculation": ["VASP, vdW-DF2 single point, 8 runs (light settings): from 18 s (4 atoms, 500 k-points) to 2.1 min (8 atoms, 6×6×6 k-mesh, spin-polarised) on 16 vCPUs, summing to 9.1 min.", "The learned potential PET-OMat, finite-difference Hessian to precondition DFT's relaxation, 2 runs (4 atoms): 7 to 8 s each on 4 vCPUs (AMD EPYC).", "VASP, vdW-DF2 relaxation, 2 runs (4 atoms, 3 steps): 50 s (256 k-points) and 4.6 min (1,458 k-points) on 16 vCPUs.", "VASP, vdW-DF2 single point with band energies (4 atoms, 9×9×9 k-mesh, bands at 68 k-points): 61 s on 16 vCPUs (Intel Xeon).", "Together these used 4.2 vCPU-hours."]}}